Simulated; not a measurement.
{"formula": "MnP4", "space_group": "Cc", "property": "point defect", "of": {"defect": "Ge on P's site", "site": ["P", "4a", 0.0303, 0.4183, 0.7624]}, "method": {"name": "HSE06 supercell at one k-point, with the atoms held where r²SCAN left them after a search in PBEsol, and corrected for its size", "program": "VASP 6.6.1, with our DFT code for the band gap and the permittivities, and pydefect 0.10.1 for the correction", "known_error": "Only two deep acceptors' levels were checked, which were 0.06 and 0.13 eV deeper than measured."}, "notes": ["Each charge's spin was chosen at a k-point that splits degenerate levels, and in PBEsol unless another came close there, so a higher one may be the true one. Only the nearest neighbours are listed, so longer bonds may be left out."], "caution": "Some of these results are doubtful; see the notes after them.", "values": {"host_band_gap_eV": 1.72, "stable_charges": null, "transition_levels": null}, "structure": {"cell": {"a": 5.096, "b": 10.503, "c": 10.859, "beta": 93.82}, "sites": [["Mn", "4a", 0, 0.1, 0], ["Mn", "4a", 0.2184, 0.2278, 0.2217], ["P", "4a", 0.0186, 0.1156, 0.7875], ["P", "4a", 0.0303, 0.4183, 0.7624], ["P", "4a", 0.1873, 0.4498, 0.9573], ["P", "4a", 0.1951, 0.2467, 0.4405], ["P", "4a", 0.2885, 0.0555, 0.5215], ["P", "4a", 0.3033, 0.2533, 0.021], ["P", "4a", 0.4135, 0.1199, 0.7113], ["P", "4a", 0.425, 0.4276, 0.6966]], "relaxed_in": "r²SCAN", "starting_structure": "a calculated one from the Materials Project"}, "ground_state": {"method": "r²SCAN", "program": "our DFT code", "energy_above_hull_meV_per_atom": 0, "magnetic_order": "none"}, "notes_on_the_results": {"notes": ["Charges from +1 to −1 were calculated, in a supercell of 80 atoms whose images lie 10.2 Å apart. There, at one mean-value k-point, away from Γ, VASP relaxed eleven defect structures with PBEsol, and then, with r²SCAN, the best at each charge that the defect held. A relaxation stops, often at its first step in the second functional, once it is predicted to gain under 4 meV more in the first or 8 meV in the second, and that gain is counted. One that runs out of steps may have up to 50 meV left. The size correction (after Kumagai and Oba) uses a static permittivity of 20 to 23 by axis. Of three sites it is on the one that is lowest at a charge of −1, by 0.01 and 0.18 eV in PBEsol. Its other charges were started only there, and on another site its levels may differ. Of the eight sites that P has, only three were calculated.", "VASP then ran HSE06 on three of the defect's structures and on the perfect cell, with the atoms held. Those are the states that were stable in r²SCAN or might become so, and the hybrid hasn't tested any other charge. The valence-band top is the perfect cell's highest level, moved by r²SCAN's step from its k-point to the true top, and the gap of 1.7 eV is HSE06's by our DFT code.", "A charge of +1 isn't counted, since its last carriers may belong to the host, and stay near the defect only in so small a cell. But it may be a real state of the defect.", "As the Fermi level rises through the gap, the defect's charge seems to go from +1 to 0. (+1/0) isn't settled, and came out 0.53 eV above the valence-band top and 1.19 eV below the conduction-band bottom. No negative state was found to be stable in the gap (though the crossing (0/−1) lies only 0.05 eV inside the conduction band).", "Counting from the valence-band top, the study from r²SCAN's energies, in the same gap, has (0/−1) at 0.06 eV. Not all of that study's levels are settled.", "At a charge of 0, with one unpaired electron, it has 3 P at 2.26 to 2.33 Å and 1 Mn at 2.29 Å, where P had 3 P at 2.18 to 2.26 Å and 1 Mn at 2.23 Å. At a charge of +1, with two unpaired electrons, it has 3 P at 2.26 to 2.33 Å and 1 Mn at 2.31 Å, where P had 3 P at 2.18 to 2.26 Å and 1 Mn at 2.23 Å.", "At a charge of +1, HSE06 leaves a force of 1.1 eV/Å, net of any in the perfect cell, on an atom, so that state might gain up to some tenths of an eV by relaxing.", "At a charge of +1 and 0 the host's own atoms have taken moments in the hybrid, which the runs without spin lack. That can make it far too stable, so these levels and energies can't be trusted.", "Another form of this crystal is 1 meV per atom lower, so this one may be unstable to a distortion that this supercell can't hold.", "The remaining notes are on the crystal's structure and ground state.", "At its size, the gap in r²SCAN is typically 20 to 40% too narrow, by our tests, and can be under half the real one."]}, "run_times": {"this_property": ["Our DFT code, r²SCAN single point (20 atoms, 40 k-points): 15 s on 4 vCPUs (Intel Xeon 6975P-C).", "Our DFT code, HSE06 single point with band energies (20 atoms, 75 k-points, bands at 4 k-points): 14 min on 16 vCPUs (Intel Xeon).", "Our DFT code, r²SCAN single point with band energies (20 atoms, 75 k-points, bands at 4 k-points): 18 s on 4 vCPUs (Intel Xeon 6975P-C).", "Our DFT code, r²SCAN DFPT Γ-point phonons, permittivity and Born charges with their ground state (20 atoms, 144 k-points, further k-points of its own for the field's response): 8 s on one H100 GPU.", "pydefect, finite-size charge corrections, 13 runs: 2 to 5 s each on 4 vCPUs (AMD EPYC), summing to 35 s.", "Its runs, timed or not, include those on the perfect crystal, and the semilocal search for the defect's structures."]}}